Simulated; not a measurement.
{"formula": "LaIrCuIn5", "space_group": "Imm2", "property": "electric field gradients and quadrupole couplings", "method": {"name": "r²SCAN", "program": "dft", "known_error": "These runs use's own PAW data, which differ from the ground state's."}, "notes": ["The gradients are for atoms at rest. Vzz is the tensor's principal value of largest size. A coupling is the size of eQVzz/h, for the isotope's tabulated quadrupole moment Q (Stone, IAEA, INDC(NDS)-0833, 2021). A site's number counts its element's sites in the structure's order.", "Spin–orbit coupling is left out, which can move the gradients at and beside Ir and In. In our tests it moved some heavy elements' by next to nothing, and Bi's in Bi₂Se₃ by over half."], "caution": "Some of these results are doubtful; see the notes after them.", "values": {"sites": {"La": {"Vzz_1e21_V_per_m2": 14.3, "asymmetry": 0.04, "isotope": "139La", "quadrupole_coupling_size_MHz": 71.3, "highest_NQR_line_MHz": 15.3}, "Ir": {"Vzz_1e21_V_per_m2": -1.56, "asymmetry": 0.8, "Vzz_axis": "along c (towards a neighbouring In)", "isotope": "191Ir", "quadrupole_coupling_size_MHz": 30.8, "highest_NQR_line_MHz": 16.9}, "Cu": {"Vzz_1e21_V_per_m2": 1.51, "asymmetry": 0.38, "isotope": "63Cu", "quadrupole_coupling_size_MHz": 8.06, "highest_NQR_line_MHz": 4.12}, "In1": {"Vzz_1e21_V_per_m2": -17.6, "asymmetry": 0.01, "isotope": "115In", "quadrupole_coupling_size_MHz": 328, "highest_NQR_line_MHz": 54.7}, "In2": {"Vzz_1e21_V_per_m2": -10.9, "asymmetry": 0.14, "isotope": "115In", "quadrupole_coupling_size_MHz": 203, "highest_NQR_line_MHz": 33.8}, "In3": {"Vzz_1e21_V_per_m2": 10.3, "asymmetry": 0.9, "isotope": "115In", "quadrupole_coupling_size_MHz": 192, "highest_NQR_line_MHz": 29.7}}}, "structure": {"cell": {"a": 4.32, "b": 8.029, "c": 10.376}, "sites": [["La", "2a", 0, 0, 0], ["Ir", "2b", 0, 0.5, 0.2689], ["Cu", "2b", 0, 0.5, 0.7585], ["In", "2b", 0, 0.5, 0.0115], ["In", "4d", 0, 0.1909, 0.3633], ["In", "4d", 0, 0.1946, 0.6719]], "relaxed_in": "r²SCAN", "starting_structure": "a calculated one from the Open Quantum Materials Database"}, "ground_state": {"method": "r²SCAN", "program": "dft", "energy_above_hull_meV_per_atom": 84, "magnetic_order": "none"}, "notes_on_the_results": {"notes": ["At Ir, a coarser mesh of k-points changes the gradient by 14%.", "By Löwdin's projections in the DFT code, Ir's d orbitals hold 8.24 electrons, and dxy + dx²−y² − (dxz + dyz)/2 − dz² is 0.00, with z along the axis of Vzz. These counts move charge from anions to cations, so they compare only between sites with like neighbours, and to about 0.03 electron. A positive imbalance makes Vzz more positive, but uneven p orbitals, which aren't counted, often outweigh it.", "The gradient at Ir is less sure than the known error says.", "At La, Cu, In1, In2 and In3, a coarser mesh of k-points may change the gradient by up to a quarter, or by 0.04 × 10²¹ V/m² where it is small.", "Where the asymmetry is near 1, Vzz's sign and axis say little."]}, "run_times": {"this_property": ["r²SCAN single point with electric field gradients (8 atoms, 2,304 k-points): 3.9 min on 4 vCPUs (Intel Xeon).", "r²SCAN single point with electric field gradients on a coarser k-mesh as a check (8 atoms, 1,080 k-points): 2.1 min on 4 vCPUs (Intel Xeon).", "r²SCAN single point (8 atoms, 540 k-points): 69 s on 4 vCPUs (Intel Xeon).", "Together these used 29 vCPU-minutes."]}}